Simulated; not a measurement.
{"series": "Ions by the loss of X from SnX, in the gas", "what_changes": "the ligand X", "about": "These values are gathered from the members' own records, and the series may have further members that aren't given here. A pair of members is compared in the methods that have both. The methods disagree on it if two put it in opposite orders, each by more than any stated margin, and it's otherwise too close to tell if one is within that margin. Signs are counted likewise. A percentage is null where the mean size is within the margin. Agreement between methods doesn't show that they're right.", "quantities": [{"quantity": "the threshold at 0 K of dissociative attachment, with the electron on what is lost, in eV", "methods_and_checks": ["A threshold is the least energy that an electron has to bring for the parts at rest, with no barrier or resonance calculated, and a negative one means that the step gives out energy. Single points in PySCF, in a triple-zeta basis with diffuse functions (quadruple zeta for CCSD(T)), on ωB97X-D3(BJ) structures, with a shared spin–orbit shift and, unless the value is vertical, zero-point energy. A member may never have been made. Each ion has the lowest form that any start reached. Other isomers weren't searched for, and may lie lower. Thresholds of attachment aren't checked against measurements."], "members": [{"member": "e⁻ + SnCp → Sn + Cp⁻ (X = Cp)", "note": "One determinant may give only part of the spin–orbit lowering of the free Sn, so thresholds that produce it may be too high.", "ωB97M-V": 0.54, "PBE0-D3(BJ)": 0.67, "r²SCAN-D4": 0.66, "B2GP-PLYP-D3(BJ)": 0.69, "CCSD(T)": 0.57}, {"member": "e⁻ + Sn(allyl) → Sn + allyl⁻ (X = allyl, allyl)", "note": "One determinant may give only part of the spin–orbit lowering of the free Sn, so thresholds that produce it may be too high.", "ωB97M-V": 1.51, "PBE0-D3(BJ)": 1.65, "r²SCAN-D4": 1.66, "B2GP-PLYP-D3(BJ)": 1.64, "CCSD(T)": 1.57}, {"member": "e⁻ + SnH → Sn + H⁻ (X = H)", "note": "One determinant may give only part of the spin–orbit lowering of the free Sn, so thresholds that produce it may be too high.", "ωB97M-V": 1.79, "PBE0-D3(BJ)": 1.88, "r²SCAN-D4": 1.85, "B2GP-PLYP-D3(BJ)": 1.94, "CCSD(T)": 1.79}, {"member": "e⁻ + SnMe → Sn + CH3⁻ (X = Me)", "note": "One determinant may give only part of the spin–orbit lowering of the free Sn, so thresholds that produce it may be too high.", "ωB97M-V": 2.21, "PBE0-D3(BJ)": 2.3, "r²SCAN-D4": 2.24, "B2GP-PLYP-D3(BJ)": 2.26, "CCSD(T)": 2.16}, {"member": "e⁻ + SnEt → Sn + C2H5⁻ (X = Et)", "note": "One determinant may give only part of the spin–orbit lowering of the free Sn, so thresholds that produce it may be too high.", "ωB97M-V": 2.28, "PBE0-D3(BJ)": 2.39, "r²SCAN-D4": 2.31, "B2GP-PLYP-D3(BJ)": 2.37, "CCSD(T)": 2.26}, {"member": "e⁻ + Sn(iPr) → Sn + iPr⁻ (X = iPr, isopropyl)", "note": "One determinant may give only part of the spin–orbit lowering of the free Sn, so thresholds that produce it may be too high.", "ωB97M-V": 2.13, "PBE0-D3(BJ)": 2.2, "r²SCAN-D4": 2.1, "B2GP-PLYP-D3(BJ)": 2.23, "CCSD(T)": 2.11}, {"member": "e⁻ + Sn(tBu) → Sn + tBu⁻ (X = tBu, tert-butyl)", "note": "One determinant may give only part of the spin–orbit lowering of the free Sn, so thresholds that produce it may be too high.", "ωB97M-V": 1.89, "PBE0-D3(BJ)": 1.92, "r²SCAN-D4": 1.8, "B2GP-PLYP-D3(BJ)": 1.97, "CCSD(T)": 1.85}, {"member": "e⁻ + Sn(CF3) → Sn + CF3⁻ (X = CF3, trifluoromethyl)", "note": "One determinant may give only part of the spin–orbit lowering of the free Sn, so thresholds that produce it may be too high.", "ωB97M-V": 0.53, "PBE0-D3(BJ)": 0.69, "r²SCAN-D4": 0.66, "B2GP-PLYP-D3(BJ)": 0.61, "CCSD(T)": 0.53}, {"member": "e⁻ + Sn(vinyl) → Sn + C2H3⁻ (X = vinyl, vinyl)", "note": "One determinant may give only part of the spin–orbit lowering of the free Sn, so thresholds that produce it may be too high.", "ωB97M-V": 1.95, "PBE0-D3(BJ)": 2.09, "r²SCAN-D4": 2.04, "B2GP-PLYP-D3(BJ)": 2.09, "CCSD(T)": 1.96}, {"member": "e⁻ + Sn(SiH3) → Sn + SiH3⁻ (X = SiH3, silyl)", "note": "One determinant may give only part of the spin–orbit lowering of the free Sn, so thresholds that produce it may be too high.", "ωB97M-V": 0.73, "PBE0-D3(BJ)": 0.85, "r²SCAN-D4": 0.82, "B2GP-PLYP-D3(BJ)": 0.93, "CCSD(T)": 0.74}, {"member": "e⁻ + SnF → Sn + F⁻ (X = F)", "note": "One determinant may give only part of the spin–orbit lowering of the free Sn, so thresholds that produce it may be too high.", "ωB97M-V": 1.59, "PBE0-D3(BJ)": 1.6, "r²SCAN-D4": 1.69, "B2GP-PLYP-D3(BJ)": 1.55, "CCSD(T)": 1.55}, {"member": "e⁻ + SnCl → Sn + Cl⁻ (X = Cl)", "note": "One determinant may give only part of the spin–orbit lowering of the free Sn, so thresholds that produce it may be too high.", "ωB97M-V": 0.3, "PBE0-D3(BJ)": 0.37, "r²SCAN-D4": 0.39, "B2GP-PLYP-D3(BJ)": 0.35, "CCSD(T)": 0.28}, {"member": "e⁻ + SnBr → Sn + Br⁻ (X = Br)", "note": "One determinant may give only part of the spin–orbit lowering of the free Sn, so thresholds that produce it may be too high.", "ωB97M-V": 0.05, "PBE0-D3(BJ)": 0.14, "r²SCAN-D4": 0.15, "B2GP-PLYP-D3(BJ)": 0.15, "CCSD(T)": 0.02}, {"member": "e⁻ + SnI → Sn + I⁻ (X = I)", "note": "One determinant may give only part of the spin–orbit lowering of the free Sn, so thresholds that produce it may be too high.", "ωB97M-V": -0.26, "PBE0-D3(BJ)": -0.13, "r²SCAN-D4": -0.15, "B2GP-PLYP-D3(BJ)": -0.09, "CCSD(T)": -0.27}, {"member": "e⁻ + Sn(NH2) → Sn + NH2⁻ (X = NH2, amido)", "note": "One determinant may give only part of the spin–orbit lowering of the free Sn, so thresholds that produce it may be too high.", "ωB97M-V": 2.35, "PBE0-D3(BJ)": 2.43, "r²SCAN-D4": 2.44, "B2GP-PLYP-D3(BJ)": 2.38, "CCSD(T)": 2.29}, {"member": "e⁻ + Sn(NMe2) → Sn + NMe2⁻ (X = NMe2, dimethylamido)", "note": "One determinant may give only part of the spin–orbit lowering of the free Sn, so thresholds that produce it may be too high.", "ωB97M-V": 2.0, "PBE0-D3(BJ)": 2.05, "r²SCAN-D4": 2.04, "B2GP-PLYP-D3(BJ)": 2.15, "CCSD(T)": 2.07}, {"member": "e⁻ + Sn(NEtMe) → Sn + NEtMe⁻ (X = NEtMe, ethylmethylamido)", "note": "One determinant may give only part of the spin–orbit lowering of the free Sn, so thresholds that produce it may be too high.", "ωB97M-V": 1.86, "PBE0-D3(BJ)": 1.92, "r²SCAN-D4": 1.9, "B2GP-PLYP-D3(BJ)": 2.01, "CCSD(T)": 1.93}, {"member": "e⁻ + Sn(hmds) → Sn + hmds⁻ (X = hmds, bis(trimethylsilyl)amido)", "note": "One determinant may give only part of the spin–orbit lowering of the free Sn, so thresholds that produce it may be too high.", "ωB97M-V": 0.61, "PBE0-D3(BJ)": 0.74, "r²SCAN-D4": 0.66, "B2GP-PLYP-D3(BJ)": 0.81}, {"member": "e⁻ + Sn(OH) → Sn + OH⁻ (X = OH, hydroxo)", "note": "One determinant may give only part of the spin–orbit lowering of the free Sn, so thresholds that produce it may be too high.", "ωB97M-V": 2.01, "PBE0-D3(BJ)": 2.05, "r²SCAN-D4": 2.11, "B2GP-PLYP-D3(BJ)": 1.99, "CCSD(T)": 1.94}, {"member": "e⁻ + Sn(OMe) → Sn + OCH3⁻ (X = OMe, methoxo)", "note": "One determinant may give only part of the spin–orbit lowering of the free Sn, so thresholds that produce it may be too high.", "ωB97M-V": 1.62, "PBE0-D3(BJ)": 1.62, "r²SCAN-D4": 1.66, "B2GP-PLYP-D3(BJ)": 1.69, "CCSD(T)": 1.64}, {"member": "e⁻ + Sn(OEt) → Sn + OEt⁻ (X = OEt, ethoxo)", "note": "One determinant may give only part of the spin–orbit lowering of the free Sn, so thresholds that produce it may be too high.", "ωB97M-V": 1.53, "PBE0-D3(BJ)": 1.53, "r²SCAN-D4": 1.54, "B2GP-PLYP-D3(BJ)": 1.6, "CCSD(T)": 1.53}, {"member": "e⁻ + Sn(OtBu) → Sn + OtBu⁻ (X = OtBu, tert-butoxo)", "note": "One determinant may give only part of the spin–orbit lowering of the free Sn, so thresholds that produce it may be too high.", "ωB97M-V": 1.43, "PBE0-D3(BJ)": 1.46, "r²SCAN-D4": 1.46, "B2GP-PLYP-D3(BJ)": 1.52, "CCSD(T)": 1.42}, {"member": "e⁻ + Sn(SH) → Sn + SH⁻ (X = SH, sulfanyl)", "note": "One determinant may give only part of the spin–orbit lowering of the free Sn, so thresholds that produce it may be too high.", "ωB97M-V": 0.7, "PBE0-D3(BJ)": 0.83, "r²SCAN-D4": 0.84, "B2GP-PLYP-D3(BJ)": 0.81, "CCSD(T)": 0.68}, {"member": "e⁻ + Sn(O2CH) → Sn + O2CH⁻ (X = O2CH, formato)", "note": "One determinant may give only part of the spin–orbit lowering of the free Sn, so thresholds that produce it may be too high.", "ωB97M-V": 0.65, "PBE0-D3(BJ)": 0.65, "r²SCAN-D4": 0.74, "B2GP-PLYP-D3(BJ)": 0.66, "CCSD(T)": 0.64}, {"member": "e⁻ + Sn(OAc) → Sn + OAc⁻ (X = OAc, acetato)", "note": "One determinant may give only part of the spin–orbit lowering of the free Sn, so thresholds that produce it may be too high.", "ωB97M-V": 0.87, "PBE0-D3(BJ)": 0.88, "r²SCAN-D4": 0.97, "B2GP-PLYP-D3(BJ)": 0.89, "CCSD(T)": 0.84}, {"member": "e⁻ + Sn(acac) → Sn + acac⁻ (X = acac, acetylacetonato)", "note": "One determinant may give only part of the spin–orbit lowering of the free Sn, so thresholds that produce it may be too high.", "ωB97M-V": 0.83, "PBE0-D3(BJ)": 0.86, "r²SCAN-D4": 0.91, "B2GP-PLYP-D3(BJ)": 0.91, "CCSD(T)": 0.79}, {"member": "e⁻ + Sn(dmamp) → Sn + dmamp⁻ (X = dmamp, 1-dimethylamino-2-methyl-2-propoxo)", "note": "One determinant may give only part of the spin–orbit lowering of the free Sn, so thresholds that produce it may be too high.", "ωB97M-V": 1.79, "PBE0-D3(BJ)": 1.84, "r²SCAN-D4": 1.82, "B2GP-PLYP-D3(BJ)": 1.94}], "agreement": {"margin": 0.05, "all methods": {"on_each_member's_sign": {"agree": 26, "disagree": 0, "too_close_to_tell": 1}, "on_each_pair's_order": {"agree": 314, "disagree": 4, "too_close_to_tell": 33}}, "PBE0-D3(BJ) against ωB97M-V": {"on_each_member's_sign": {"agree": 26, "disagree": 0, "too_close_to_tell": 1}, "on_each_pair's_order": {"agree": 327, "disagree": 0, "too_close_to_tell": 24}, "mean_difference": 0.0737, "mean_absolute_difference_as_percent_of_the_mean_size": 5.5, "mean_absolute_difference_in_changes_between_members_as_percent_of_their_mean_size": 6.8}, "r²SCAN-D4 against ωB97M-V": {"on_each_member's_sign": {"agree": 26, "disagree": 0, "too_close_to_tell": 1}, "on_each_pair's_order": {"agree": 332, "disagree": 0, "too_close_to_tell": 19}, "mean_difference": 0.0674, "mean_absolute_difference_as_percent_of_the_mean_size": 5.7, "mean_absolute_difference_in_changes_between_members_as_percent_of_their_mean_size": 6.8}, "B2GP-PLYP-D3(BJ) against ωB97M-V": {"on_each_member's_sign": {"agree": 26, "disagree": 0, "too_close_to_tell": 1}, "on_each_pair's_order": {"agree": 322, "disagree": 2, "too_close_to_tell": 27}, "mean_difference": 0.0948, "mean_absolute_difference_as_percent_of_the_mean_size": 7.4, "mean_absolute_difference_in_changes_between_members_as_percent_of_their_mean_size": 8.3}, "CCSD(T) against ωB97M-V": {"on_each_member's_sign": {"agree": 24, "disagree": 0, "too_close_to_tell": 1}, "on_each_pair's_order": {"agree": 282, "disagree": 0, "too_close_to_tell": 18}, "mean_difference": -0.008, "mean_absolute_difference_as_percent_of_the_mean_size": 2.2, "mean_absolute_difference_in_changes_between_members_as_percent_of_their_mean_size": 4.7}}}, {"quantity": "the threshold at 0 K of dissociative ionisation, in eV", "methods_and_checks": ["A threshold is the least energy that an electron has to bring for the parts at rest, with no barrier or resonance calculated, and a negative one means that the step gives out energy. Single points in PySCF, in a triple-zeta basis with diffuse functions (quadruple zeta for CCSD(T)), on ωB97X-D3(BJ) structures, with a shared spin–orbit shift and, unless the value is vertical, zero-point energy. A member may never have been made. Each ion has the lowest form that any start reached. Other isomers weren't searched for, and may lie lower. The check that follows covers only the members that are marked as within it. On 16 measured thresholds of dissociative ionisation (of halomethanes, three hydrides and three carbonyls), ωB97M-V is off by a mean of 0.25 eV (2.1%), which passes the limit of 3% that was set beforehand, as do its trends."], "members": [{"member": "e⁻ + SnCp → Sn⁺ + Cp + 2 e⁻ (X = Cp)", "ωB97M-V": 9.36, "PBE0-D3(BJ)": 9.55, "r²SCAN-D4": 9.6, "B2GP-PLYP-D3(BJ)": 9.59, "CCSD(T)": 9.52}, {"member": "e⁻ + Sn(allyl) → Sn⁺ + allyl + 2 e⁻ (X = allyl, allyl)", "ωB97M-V": 9.04, "PBE0-D3(BJ)": 9.2, "r²SCAN-D4": 9.26, "B2GP-PLYP-D3(BJ)": 9.17, "CCSD(T)": 9.17}, {"member": "e⁻ + SnH → Sn⁺ + H + 2 e⁻ (X = H)", "ωB97M-V": 9.59, "PBE0-D3(BJ)": 9.62, "r²SCAN-D4": 9.78, "B2GP-PLYP-D3(BJ)": 9.51, "CCSD(T)": 9.65}, {"member": "e⁻ + SnMe → Sn⁺ + CH3 + 2 e⁻ (X = Me)", "ωB97M-V": 9.3, "PBE0-D3(BJ)": 9.38, "r²SCAN-D4": 9.36, "B2GP-PLYP-D3(BJ)": 9.27, "CCSD(T)": 9.35}, {"member": "e⁻ + SnEt → Sn⁺ + C2H5 + 2 e⁻ (X = Et)", "ωB97M-V": 9.08, "PBE0-D3(BJ)": 9.15, "r²SCAN-D4": 9.13, "B2GP-PLYP-D3(BJ)": 9.09, "CCSD(T)": 9.17}, {"member": "e⁻ + Sn(iPr) → Sn⁺ + iPr + 2 e⁻ (X = iPr, isopropyl)", "ωB97M-V": 8.88, "PBE0-D3(BJ)": 8.95, "r²SCAN-D4": 8.93, "B2GP-PLYP-D3(BJ)": 8.94, "CCSD(T)": 9.02}, {"member": "e⁻ + Sn(tBu) → Sn⁺ + tBu + 2 e⁻ (X = tBu, tert-butyl)", "ωB97M-V": 8.79, "PBE0-D3(BJ)": 8.83, "r²SCAN-D4": 8.82, "B2GP-PLYP-D3(BJ)": 8.89, "CCSD(T)": 8.97}, {"member": "e⁻ + Sn(CF3) → Sn⁺ + CF3 + 2 e⁻ (X = CF3, trifluoromethyl)", "ωB97M-V": 9.4, "PBE0-D3(BJ)": 9.34, "r²SCAN-D4": 9.42, "B2GP-PLYP-D3(BJ)": 9.33, "CCSD(T)": 9.43}, {"member": "e⁻ + Sn(vinyl) → Sn⁺ + C2H3 + 2 e⁻ (X = vinyl, vinyl)", "ωB97M-V": 9.69, "PBE0-D3(BJ)": 9.76, "r²SCAN-D4": 9.76, "B2GP-PLYP-D3(BJ)": 9.75, "CCSD(T)": 9.76}, {"member": "e⁻ + Sn(SiH3) → Sn⁺ + SiH3 + 2 e⁻ (X = SiH3, silyl)", "ωB97M-V": 9.22, "PBE0-D3(BJ)": 9.32, "r²SCAN-D4": 9.34, "B2GP-PLYP-D3(BJ)": 9.24, "CCSD(T)": 9.25}, {"member": "e⁻ + SnF → Sn⁺ + F + 2 e⁻ (X = F)", "ωB97M-V": 11.97, "PBE0-D3(BJ)": 11.97, "r²SCAN-D4": 12.23, "B2GP-PLYP-D3(BJ)": 11.96, "CCSD(T)": 12.03}, {"member": "e⁻ + SnCl → Sn⁺ + Cl + 2 e⁻ (X = Cl)", "ωB97M-V": 10.92, "PBE0-D3(BJ)": 11.04, "r²SCAN-D4": 11.21, "B2GP-PLYP-D3(BJ)": 10.92, "CCSD(T)": 10.94}, {"member": "e⁻ + SnBr → Sn⁺ + Br + 2 e⁻ (X = Br)", "ωB97M-V": 10.32, "PBE0-D3(BJ)": 10.56, "r²SCAN-D4": 10.73, "B2GP-PLYP-D3(BJ)": 10.44, "CCSD(T)": 10.41}, {"member": "e⁻ + SnI → Sn⁺ + I + 2 e⁻ (X = I)", "ωB97M-V": 9.7, "PBE0-D3(BJ)": 9.99, "r²SCAN-D4": 10.11, "B2GP-PLYP-D3(BJ)": 9.89, "CCSD(T)": 9.8}, {"member": "e⁻ + Sn(NH2) → Sn⁺ + NH2 + 2 e⁻ (X = NH2, amido)", "ωB97M-V": 10.06, "PBE0-D3(BJ)": 10.13, "r²SCAN-D4": 10.22, "B2GP-PLYP-D3(BJ)": 10.09, "CCSD(T)": 10.14}, {"member": "e⁻ + Sn(NMe2) → Sn⁺ + NMe2 + 2 e⁻ (X = NMe2, dimethylamido)", "ωB97M-V": 9.51, "PBE0-D3(BJ)": 9.6, "r²SCAN-D4": 9.69, "B2GP-PLYP-D3(BJ)": 9.67, "CCSD(T)": 9.71}, {"member": "e⁻ + Sn(NEtMe) → Sn⁺ + NEtMe + 2 e⁻ (X = NEtMe, ethylmethylamido)", "ωB97M-V": 9.47, "PBE0-D3(BJ)": 9.57, "r²SCAN-D4": 9.65, "B2GP-PLYP-D3(BJ)": 9.64, "CCSD(T)": 9.69}, {"member": "e⁻ + Sn(hmds) → Sn⁺ + hmds + 2 e⁻ (X = hmds, bis(trimethylsilyl)amido)", "ωB97M-V": 10.26, "PBE0-D3(BJ)": 10.34, "r²SCAN-D4": 10.36, "B2GP-PLYP-D3(BJ)": 10.5}, {"member": "e⁻ + Sn(OH) → Sn⁺ + OH + 2 e⁻ (X = OH, hydroxo)", "ωB97M-V": 10.75, "PBE0-D3(BJ)": 10.79, "r²SCAN-D4": 10.97, "B2GP-PLYP-D3(BJ)": 10.79, "CCSD(T)": 10.85}, {"member": "e⁻ + Sn(OMe) → Sn⁺ + OCH3 + 2 e⁻ (X = OMe, methoxo)", "ωB97M-V": 10.12, "PBE0-D3(BJ)": 10.15, "r²SCAN-D4": 10.3, "B2GP-PLYP-D3(BJ)": 10.26, "CCSD(T)": 10.31}, {"member": "e⁻ + Sn(OEt) → Sn⁺ + OEt + 2 e⁻ (X = OEt, ethoxo)", "note": "OEt keeps 1 imaginary mode, of up to 64i cm⁻¹, which pushing the atoms that way didn't remove.", "ωB97M-V": 10.11, "PBE0-D3(BJ)": 10.14, "r²SCAN-D4": 10.29, "B2GP-PLYP-D3(BJ)": 10.27, "CCSD(T)": 10.32}, {"member": "e⁻ + Sn(OtBu) → Sn⁺ + OtBu + 2 e⁻ (X = OtBu, tert-butoxo)", "ωB97M-V": 10.25, "PBE0-D3(BJ)": 10.28, "r²SCAN-D4": 10.42, "B2GP-PLYP-D3(BJ)": 10.41, "CCSD(T)": 10.44}, {"member": "e⁻ + Sn(SH) → Sn⁺ + SH + 2 e⁻ (X = SH, sulfanyl)", "ωB97M-V": 10.01, "PBE0-D3(BJ)": 10.17, "r²SCAN-D4": 10.3, "B2GP-PLYP-D3(BJ)": 10.05, "CCSD(T)": 10.07}, {"member": "e⁻ + Sn(O2CH) → Sn⁺ + O2CH + 2 e⁻ (X = O2CH, formato)", "ωB97M-V": 11.19, "PBE0-D3(BJ)": 11.14, "r²SCAN-D4": 11.2, "B2GP-PLYP-D3(BJ)": 11.34, "CCSD(T)": 11.34}, {"member": "e⁻ + Sn(OAc) → Sn⁺ + OAc + 2 e⁻ (X = OAc, acetato)", "ωB97M-V": 11.14, "PBE0-D3(BJ)": 11.05, "r²SCAN-D4": 11.09, "B2GP-PLYP-D3(BJ)": 11.12, "CCSD(T)": 11.23}, {"member": "e⁻ + Sn(acac) → Sn⁺ + acac + 2 e⁻ (X = acac, acetylacetonato)", "ωB97M-V": 10.58, "PBE0-D3(BJ)": 10.7, "r²SCAN-D4": 10.87, "B2GP-PLYP-D3(BJ)": 10.78, "CCSD(T)": 10.68}, {"member": "e⁻ + Sn(dmamp) → Sn⁺ + dmamp + 2 e⁻ (X = dmamp, 1-dimethylamino-2-methyl-2-propoxo)", "ωB97M-V": 10.76, "PBE0-D3(BJ)": 10.74, "r²SCAN-D4": 10.76, "B2GP-PLYP-D3(BJ)": 11.03}], "agreement": {"margin": 0.05, "all methods": {"on_each_member's_sign": {"agree": 27, "disagree": 0}, "on_each_pair's_order": {"agree": 319, "disagree": 10, "too_close_to_tell": 22}}, "PBE0-D3(BJ) against ωB97M-V": {"on_each_member's_sign": {"agree": 27, "disagree": 0}, "on_each_pair's_order": {"agree": 330, "disagree": 0, "too_close_to_tell": 21}, "mean_difference": 0.0737, "mean_absolute_difference_as_percent_of_the_mean_size": 0.9, "mean_absolute_difference_in_changes_between_members_as_percent_of_their_mean_size": 10.6}, "r²SCAN-D4 against ωB97M-V": {"on_each_member's_sign": {"agree": 27, "disagree": 0}, "on_each_pair's_order": {"agree": 332, "disagree": 2, "too_close_to_tell": 17}, "mean_difference": 0.16, "mean_absolute_difference_as_percent_of_the_mean_size": 1.6, "mean_absolute_difference_in_changes_between_members_as_percent_of_their_mean_size": 15.2}, "B2GP-PLYP-D3(BJ) against ωB97M-V": {"on_each_member's_sign": {"agree": 27, "disagree": 0}, "on_each_pair's_order": {"agree": 331, "disagree": 5, "too_close_to_tell": 15}, "mean_difference": 0.0915, "mean_absolute_difference_as_percent_of_the_mean_size": 1.1, "mean_absolute_difference_in_changes_between_members_as_percent_of_their_mean_size": 12.5}, "CCSD(T) against ωB97M-V": {"on_each_member's_sign": {"agree": 25, "disagree": 0}, "on_each_pair's_order": {"agree": 287, "disagree": 1, "too_close_to_tell": 12}, "mean_difference": 0.112, "mean_absolute_difference_as_percent_of_the_mean_size": 1.1, "mean_absolute_difference_in_changes_between_members_as_percent_of_their_mean_size": 7.7}}}, {"quantity": "the threshold at 0 K of dissociative attachment, with the electron on what remains, in eV", "methods_and_checks": ["A threshold is the least energy that an electron has to bring for the parts at rest, with no barrier or resonance calculated, and a negative one means that the step gives out energy. Single points in PySCF, in a triple-zeta basis with diffuse functions (quadruple zeta for CCSD(T)), on ωB97X-D3(BJ) structures, with a shared spin–orbit shift and, unless the value is vertical, zero-point energy. A member may never have been made. Each ion has the lowest form that any start reached. Other isomers weren't searched for, and may lie lower. Thresholds of attachment aren't checked against measurements."], "members": [{"member": "e⁻ + SnCp → Sn⁻ + Cp (X = Cp)", "ωB97M-V": 1.21, "PBE0-D3(BJ)": 1.15, "r²SCAN-D4": 0.99, "B2GP-PLYP-D3(BJ)": 1.41, "CCSD(T)": 1.15}, {"member": "e⁻ + Sn(allyl) → Sn⁻ + allyl (X = allyl, allyl)", "ωB97M-V": 0.89, "PBE0-D3(BJ)": 0.8, "r²SCAN-D4": 0.64, "B2GP-PLYP-D3(BJ)": 0.98, "CCSD(T)": 0.8}, {"member": "e⁻ + SnH → Sn⁻ + H (X = H)", "ωB97M-V": 1.44, "PBE0-D3(BJ)": 1.22, "r²SCAN-D4": 1.17, "B2GP-PLYP-D3(BJ)": 1.33, "CCSD(T)": 1.28}, {"member": "e⁻ + SnMe → Sn⁻ + CH3 (X = Me)", "ωB97M-V": 1.15, "PBE0-D3(BJ)": 0.98, "r²SCAN-D4": 0.75, "B2GP-PLYP-D3(BJ)": 1.09, "CCSD(T)": 0.98}, {"member": "e⁻ + SnEt → Sn⁻ + C2H5 (X = Et)", "ωB97M-V": 0.93, "PBE0-D3(BJ)": 0.75, "r²SCAN-D4": 0.52, "B2GP-PLYP-D3(BJ)": 0.91, "CCSD(T)": 0.8}, {"member": "e⁻ + Sn(iPr) → Sn⁻ + iPr (X = iPr, isopropyl)", "ωB97M-V": 0.73, "PBE0-D3(BJ)": 0.54, "r²SCAN-D4": 0.31, "B2GP-PLYP-D3(BJ)": 0.76, "CCSD(T)": 0.65}, {"member": "e⁻ + Sn(tBu) → Sn⁻ + tBu (X = tBu, tert-butyl)", "ωB97M-V": 0.64, "PBE0-D3(BJ)": 0.43, "r²SCAN-D4": 0.21, "B2GP-PLYP-D3(BJ)": 0.7, "CCSD(T)": 0.6}, {"member": "e⁻ + Sn(CF3) → Sn⁻ + CF3 (X = CF3, trifluoromethyl)", "ωB97M-V": 1.25, "PBE0-D3(BJ)": 0.94, "r²SCAN-D4": 0.8, "B2GP-PLYP-D3(BJ)": 1.15, "CCSD(T)": 1.06}, {"member": "e⁻ + Sn(vinyl) → Sn⁻ + C2H3 (X = vinyl, vinyl)", "ωB97M-V": 1.54, "PBE0-D3(BJ)": 1.36, "r²SCAN-D4": 1.14, "B2GP-PLYP-D3(BJ)": 1.57, "CCSD(T)": 1.39}, {"member": "e⁻ + Sn(SiH3) → Sn⁻ + SiH3 (X = SiH3, silyl)", "ωB97M-V": 1.07, "PBE0-D3(BJ)": 0.92, "r²SCAN-D4": 0.73, "B2GP-PLYP-D3(BJ)": 1.05, "CCSD(T)": 0.88}, {"member": "e⁻ + SnF → Sn⁻ + F (X = F)", "ωB97M-V": 3.81, "PBE0-D3(BJ)": 3.57, "r²SCAN-D4": 3.62, "B2GP-PLYP-D3(BJ)": 3.78, "CCSD(T)": 3.66}, {"member": "e⁻ + SnCl → Sn⁻ + Cl (X = Cl)", "ωB97M-V": 2.77, "PBE0-D3(BJ)": 2.64, "r²SCAN-D4": 2.6, "B2GP-PLYP-D3(BJ)": 2.73, "CCSD(T)": 2.57}, {"member": "e⁻ + SnBr → Sn⁻ + Br (X = Br)", "ωB97M-V": 2.17, "PBE0-D3(BJ)": 2.16, "r²SCAN-D4": 2.12, "B2GP-PLYP-D3(BJ)": 2.26, "CCSD(T)": 2.04}, {"member": "e⁻ + SnI → Sn⁻ + I (X = I)", "ωB97M-V": 1.55, "PBE0-D3(BJ)": 1.58, "r²SCAN-D4": 1.5, "B2GP-PLYP-D3(BJ)": 1.71, "CCSD(T)": 1.43}, {"member": "e⁻ + Sn(NH2) → Sn⁻ + NH2 (X = NH2, amido)", "ωB97M-V": 1.91, "PBE0-D3(BJ)": 1.72, "r²SCAN-D4": 1.61, "B2GP-PLYP-D3(BJ)": 1.91, "CCSD(T)": 1.77}, {"member": "e⁻ + Sn(NMe2) → Sn⁻ + NMe2 (X = NMe2, dimethylamido)", "ωB97M-V": 1.36, "PBE0-D3(BJ)": 1.2, "r²SCAN-D4": 1.08, "B2GP-PLYP-D3(BJ)": 1.49, "CCSD(T)": 1.34}, {"member": "e⁻ + Sn(NEtMe) → Sn⁻ + NEtMe (X = NEtMe, ethylmethylamido)", "ωB97M-V": 1.32, "PBE0-D3(BJ)": 1.17, "r²SCAN-D4": 1.04, "B2GP-PLYP-D3(BJ)": 1.46, "CCSD(T)": 1.32}, {"member": "e⁻ + Sn(hmds) → Sn⁻ + hmds (X = hmds, bis(trimethylsilyl)amido)", "ωB97M-V": 2.1, "PBE0-D3(BJ)": 1.93, "r²SCAN-D4": 1.74, "B2GP-PLYP-D3(BJ)": 2.32}, {"member": "e⁻ + Sn(OH) → Sn⁻ + OH (X = OH, hydroxo)", "ωB97M-V": 2.6, "PBE0-D3(BJ)": 2.38, "r²SCAN-D4": 2.36, "B2GP-PLYP-D3(BJ)": 2.61, "CCSD(T)": 2.48}, {"member": "e⁻ + Sn(OMe) → Sn⁻ + OCH3 (X = OMe, methoxo)", "ωB97M-V": 1.97, "PBE0-D3(BJ)": 1.74, "r²SCAN-D4": 1.69, "B2GP-PLYP-D3(BJ)": 2.07, "CCSD(T)": 1.94}, {"member": "e⁻ + Sn(OEt) → Sn⁻ + OEt (X = OEt, ethoxo)", "note": "OEt keeps 1 imaginary mode, of up to 64i cm⁻¹, which pushing the atoms that way didn't remove.", "ωB97M-V": 1.96, "PBE0-D3(BJ)": 1.74, "r²SCAN-D4": 1.68, "B2GP-PLYP-D3(BJ)": 2.09, "CCSD(T)": 1.95}, {"member": "e⁻ + Sn(OtBu) → Sn⁻ + OtBu (X = OtBu, tert-butoxo)", "ωB97M-V": 2.1, "PBE0-D3(BJ)": 1.88, "r²SCAN-D4": 1.81, "B2GP-PLYP-D3(BJ)": 2.23, "CCSD(T)": 2.07}, {"member": "e⁻ + Sn(SH) → Sn⁻ + SH (X = SH, sulfanyl)", "ωB97M-V": 1.86, "PBE0-D3(BJ)": 1.77, "r²SCAN-D4": 1.69, "B2GP-PLYP-D3(BJ)": 1.87, "CCSD(T)": 1.7}, {"member": "e⁻ + Sn(O2CH) → Sn⁻ + O2CH (X = O2CH, formato)", "ωB97M-V": 3.04, "PBE0-D3(BJ)": 2.73, "r²SCAN-D4": 2.58, "B2GP-PLYP-D3(BJ)": 3.15, "CCSD(T)": 2.97}, {"member": "e⁻ + Sn(OAc) → Sn⁻ + OAc (X = OAc, acetato)", "ωB97M-V": 2.99, "PBE0-D3(BJ)": 2.65, "r²SCAN-D4": 2.48, "B2GP-PLYP-D3(BJ)": 2.93, "CCSD(T)": 2.86}, {"member": "e⁻ + Sn(acac) → Sn⁻ + acac (X = acac, acetylacetonato)", "ωB97M-V": 2.43, "PBE0-D3(BJ)": 2.29, "r²SCAN-D4": 2.26, "B2GP-PLYP-D3(BJ)": 2.6, "CCSD(T)": 2.31}, {"member": "e⁻ + Sn(dmamp) → Sn⁻ + dmamp (X = dmamp, 1-dimethylamino-2-methyl-2-propoxo)", "ωB97M-V": 2.61, "PBE0-D3(BJ)": 2.33, "r²SCAN-D4": 2.15, "B2GP-PLYP-D3(BJ)": 2.85}], "agreement": {"margin": 0.05, "all methods": {"on_each_member's_sign": {"agree": 27, "disagree": 0}, "on_each_pair's_order": {"agree": 317, "disagree": 10, "too_close_to_tell": 24}}, "PBE0-D3(BJ) against ωB97M-V": {"on_each_member's_sign": {"agree": 27, "disagree": 0}, "on_each_pair's_order": {"agree": 330, "disagree": 0, "too_close_to_tell": 21}, "mean_difference": -0.179, "mean_absolute_difference_as_percent_of_the_mean_size": 9.9, "mean_absolute_difference_in_changes_between_members_as_percent_of_their_mean_size": 10.6}, "r²SCAN-D4 against ωB97M-V": {"on_each_member's_sign": {"agree": 27, "disagree": 0}, "on_each_pair's_order": {"agree": 329, "disagree": 2, "too_close_to_tell": 20}, "mean_difference": -0.301, "mean_absolute_difference_as_percent_of_the_mean_size": 16.5, "mean_absolute_difference_in_changes_between_members_as_percent_of_their_mean_size": 15.5}, "B2GP-PLYP-D3(BJ) against ωB97M-V": {"on_each_member's_sign": {"agree": 27, "disagree": 0}, "on_each_pair's_order": {"agree": 332, "disagree": 5, "too_close_to_tell": 14}, "mean_difference": 0.0596, "mean_absolute_difference_as_percent_of_the_mean_size": 5.0, "mean_absolute_difference_in_changes_between_members_as_percent_of_their_mean_size": 12.6}, "CCSD(T) against ωB97M-V": {"on_each_member's_sign": {"agree": 25, "disagree": 0}, "on_each_pair's_order": {"agree": 287, "disagree": 1, "too_close_to_tell": 12}, "mean_difference": -0.108, "mean_absolute_difference_as_percent_of_the_mean_size": 6.0, "mean_absolute_difference_in_changes_between_members_as_percent_of_their_mean_size": 7.7}}}]}